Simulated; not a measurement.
{"formula": "C7H7CuNO6", "space_group": "C2/c", "property": "orbital make-up of the electronic states", "method": {"name": "r²SCAN+rVV10, with Löwdin's projections of the states", "program": "our DFT code", "known_error": "In our tests on 61 crystals, our DFT code and VASP agreed within 0.05 eV on a centre and 1 point on a share nine times in ten, but another choice of orbitals often changes a share by 10 to 60% of itself, and typically moves a centre by 0.1 eV, or by 0.3 for an early metal's d and 0.7 for a metal's p."}, "notes": ["Our DFT code projects the states on free atoms' orbitals, made orthogonal by Löwdin's method, and our own script averages over energy, so counts and shares are approximate.", "A shell's centre is the mean energy of the middle 80% of its filled states, over all its element's atoms, and its marks are the means around their 10% and 90% points. Its count includes its share of the bonds, so a formally empty shell has one too.", "What a shell has below the lowest energy that is counted, as in the 2s bands of N, O and F, is left out, so its count can be short.", "Energies are from the valence-band top, and states are counted down to −12 eV. A shell may have gaps between its marks, so its centre is a mean and needn't be a level. Weight in a distant band can pull a mark far out, and the centre too.", "The shares of the highest filled and the lowest empty state are means over any states that are degenerate with them. Those within 0.3 eV can differ, since a flatter band nearby can outweigh that state.", "The rest of the states lies in shells that aren't named, such as most elements' outer s, or in no orbital, as between the atoms. Most metals' empty p shells aren't projected on, so their neighbours' counts and shares take in part of that weight.", "The remaining notes are on the crystal's structure and ground state.", "r²SCAN binds monovalent Cu in oxides too weakly against divalent Cu and the metal, by about 0.1 eV for each Cu atom in our test against measurement. So it makes Cu₂O unstable against CuO and Cu, though the real one is stable.", "Without a U, the gap in r²SCAN+rVV10 of a compound with moments on an open d shell can be several times too narrow.", "r²SCAN+rVV10 can choose the wrong magnetic order, or give one to a crystal that really has none."], "caution": "The crystal's structure or ground state is in some doubt; see the notes after the results.", "structure": {"cell": {"a": 10.082, "b": 11.804, "c": 6.843, "beta": 105.83}, "sites": [["N", "4e", 0, 0.1606, 0.25], ["H", "4e", 0, 0.8343, 0.25], ["H", "8f", -0.0773, 0.4056, 0.8874], ["H", "8f", 0.1096, 0.2746, 0.6004], ["H", "8f", 0.1959, 0.1532, 0.2147], ["Cu", "4e", 0, 0.3376, 0.25], ["C", "4e", 0, 0.926, 0.25], ["C", "8f", 0.1108, 0.1028, 0.2336], ["C", "8f", 0.1167, 0.0148, 0.7389], ["C", "8f", 0.2438, 0.0778, 0.7297], ["O", "8f", 0.0406, 0.3342, 0.5428], ["O", "8f", 0.1444, 0.4761, 0.2484], ["O", "8f", 0.2345, 0.1825, 0.7005]], "relaxed_in": "r²SCAN+rVV10", "starting_structure": "a measured one from the Crystallography Open Database"}, "values": {"filled_shells": {"N 2p": {"electrons_per_atom": 3.2, "centre_eV": -4.62, "lower_mark_eV": -8.0, "upper_mark_eV": -1.5}, "H 1s": {"electrons_per_atom": 0.5, "centre_eV": -7.12, "lower_mark_eV": -9.7, "upper_mark_eV": -3.8}, "Cu 3d": {"electrons_per_atom": 9.2, "centre_eV": -1.76, "lower_mark_eV": -4.2, "upper_mark_eV": -0.2}, "C 2p": {"electrons_per_atom": 2.4, "centre_eV": -5.64, "lower_mark_eV": -9.9, "upper_mark_eV": -1.9}, "O 2p": {"electrons_per_atom": 4.8, "centre_eV": -3.98, "lower_mark_eV": -8.1, "upper_mark_eV": -1.1}}, "shares_within_0.3_eV_of_the_valence_band_top_percent": {"Cu 3d": 60, "O 2p": 30, "N 2p": 3, "C 2p": 2, "the rest": 3}, "shares_within_0.3_eV_of_the_conduction_band_bottom_percent": {"Cu 3d": 67, "O 2p": 20, "N 2p": 5, "C 2p": 2, "H 1s": 1, "the rest": 6}, "shares_of_the_highest_filled_state_percent": {"Cu 3d": 56, "O 2p": 39, "C 2p": 3, "the rest": 2}, "shares_of_the_lowest_empty_state_percent": {"Cu 3d": 70, "O 2p": 15, "N 2p": 5, "H 1s": 1, "C 2p": 1, "the rest": 7}, "other_spins_edge_below_the_valence_band_top_eV": 0.27, "other_spins_edge_above_the_conduction_band_bottom_eV": 1.08, "top_and_bottom_have_opposite_spins": false}, "ground_state": {"method": "r²SCAN+rVV10", "program": "our DFT code", "energy_above_hull_meV_per_atom": 157, "magnetic_order": "ferromagnetic", "kind_of_order_is_decided_in_this_method": false}, "notes_on_the_results": {"notes": ["The remaining notes are on the crystal's structure and ground state.", "Its volume ends 10% smaller than in the measured structure from which it began. The calculation leaves out thermal and zero-point expansion.", "The magnetic order is undecided, since the lowest states are too close to rank with confidence.", "The gap depends on the order: in r²SCAN+rVV10 and on the same k-points, another state, with opposed spins and no net moment, has a gap that is 0.14 eV wider."]}, "run_times": {"this_property": ["Our DFT code, r²SCAN+rVV10 single point with density of states (44 atoms, 4×4×4 k-mesh, 576-point k-mesh for the density of states, spin-polarised): 2.5 min on 16 vCPUs (AMD EPYC)."]}}